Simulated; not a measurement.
{"title": "On fluorinated monoclinic HfO₂(-111), with 18.3 F per nm², AlCl(CH₃)₂ hands one CH₃ to one Hf atom, and leaves with one of the surface's halogen atoms", "sort": "barrier of a ligand exchange", "process": "A model of a step in thermal atomic layer etching. Materials and reagents are varied systematically, so this pair needn't be a known or workable etch.", "equation": "F* + AlCl(CH₃)₂ → CH₃* + AlFCl(CH₃)", "notation": "A star marks what is bound to the surface. Each gas is the one written molecule, though some would condense or form dimers, as those of Al and Ga do strongly.", "surface": "fluorinated monoclinic HfO₂(-111), with 18.3 F per nm². The reacting atom is one of the top Hf atoms, chosen for its bonds to F. It starts with 5 F and 3 O as neighbours, of which 1 F is terminal. Only paths that hand the ligand to that atom were searched.", "series": [{"series": "On fluorides and fluorinated surfaces, AlCl(CH₃)₂ hands one CH₃ to a metal atom, and leaves with one of the surface's halogen atoms", "what_changes": "the surface", "here": "fluorinated monoclinic HfO₂(-111), with 18.3 F per nm²"}, {"series": "On fluorinated monoclinic HfO₂(-111), with 18.3 F per nm², a reagent hands one CH₃ to one Hf atom, and leaves with one of the surface's halogen atoms", "what_changes": "the reagent", "here": "AlCl(CH₃)₂"}, {"series": "On fluorinated monoclinic HfO₂(-111), with 18.3 F per nm², a compound of Al hands one CH₃ to one Hf atom, and leaves with one of the surface's halogen atoms", "what_changes": "the ligands that stay", "here": "AlCl(CH₃)₂"}, {"series": "On fluorinated monoclinic HfO₂(-111), with 18.3 F per nm², AlCl(CH₃)₂ hands one CH₃ after another to one Hf atom", "what_changes": "the number that the atom has already", "here": 0}], "method": {"slab": "The slab was cut from the bulk crystal, with 3 trilayers, of which the lowest is held. Some of the top layer's O were each exchanged for two F, at places that were sought with the learned potential PET-MAD and ranked in r²SCAN+rVV10. That layer is an oxyfluoride, with about a quarter of the F below the surface. Its back has the same ending, which is held too. For this record DFT relaxed all but the 48 held atoms of the slab's 132 (Hf₃₆O₄₈F₄₈), in a periodic cell of 11.87 by 12.09 Å at 114° (1.31 nm²) that is 27.5 Å high.", "dft": "Plane-wave PAW DFT, with a cutoff of 570 eV (around which the plane waves fade out), the Γ point alone, Gaussian smearing of 0.02 eV and a dipole correction. Each gas is one molecule in a box, at the same cutoff. Structures were converged on r²SCAN+rVV10's own forces, to 0.03 eV/Å unless a doubt says otherwise, by our optimiser, in which a learned potential only chooses the next point. Each energy is then a single point with a search for lower electronic states, magnetic ones included. The values in HSE06-D3(BJ), rev-vdW-DF2, RPBE and ωB97M-V are such single points on r²SCAN+rVV10's structures, and not those methods' own minima or saddles. RPBE has no dispersion term, so can put a state that dispersion binds, as it does a large adsorbed molecule, far too high.", "search": "Paths were searched with the potential PET-MAD (PET-MAD-S 1.6, learned from r²SCAN without spin), with D3(BJ) added. From 30 choices of reacting atoms it relaxed 311 poses with the bonds half made, tried to climb from 54 of them to saddles, and drove the bonds from 20 other starts, and found 41 paths, repeats included. The choices were of these sorts: Al goes to a terminal F of the same Hf atom; Al goes to a terminal F that isn't bonded to that Hf atom; Al goes to a bridging F of the same Hf atom; Al goes to a bridging F that isn't bonded to that Hf atom. 5 of the lowest paths were then tried in DFT. The record gives one that runs downhill from the gas if there is one, and otherwise the lowest, preferring those without side reactions. Each saddle has a negative curvature in DFT, and was followed down on both sides. A lower path, or another reaction altogether, may exist. Any barrier between the gas and the path's start wasn't searched for in DFT. Where a path's products lie above its saddle, it was ranked mostly by their energy in the potential. The potential also searched for deeper bound states, from about 30 starts in which the ligand had already passed.", "zero_point_terms": "They are harmonic, from the vibrations of 14 atoms at and around the reacting bonds, with all the others held.", "warnings": "The optimiser's points go through the program's interface for dynamics, which can warn of a trajectory's energy whenever the search jumps to an unrelated structure. A real change of electronic state at a given structure shows against its single point, and is then listed as a doubt."}, "known_errors": ["This sort missed our check against the temperatures at which chlorosilanes begin to exchange Cl for F on fluoride powders, which tests only an order. Over 14 cases, the path's highest point over the free reagent in r²SCAN+rVV10 put 16 of 22 like pairs (73%) in the measured order, where the mark was 75% and chance gives 50%. No other reagent or sort of surface was tested. Si(CH₃)₄, which doesn't react, lay above SiCl₄ on 5 of the 5 fluorides that have both values, where the mark was 5 of 6. No single step's measured barrier was found.", "A search with twice the effort and another seed led DFT to a highest saddle or a product over 0.1 eV lower in 8 of 28 repeated cases (by up to 1.19 eV), and to another sort of outcome in 3. On bare oxides alone, it found a lower one in 4 of 7. A finer k-mesh changed 14 cases' energies by 0.003 eV on average (0.4% of their mean size), and by at most 0.01.", "Molecules and crystals passed our check of the changes between like cases, against measured or tabulated enthalpies, which include the vibrations that these energies lack. r²SCAN+rVV10's mean errors, with their shares of the enthalpies' mean size, were 0.17 eV (5%) for 19 sublimations of halides, 0.10 eV (9%) for 13 gaseous dimers and adducts, 0.31 eV (33%) for 9 gas reactions that each exchange two to four F for Cl (half of it from InF₃ alone) and 0.33 eV (35%) for 4 reactions that form gaseous acetylacetonates. In the first two groups its values mostly lie above the enthalpies. On r²SCAN+rVV10's structures the four shares were 4, 8, 50 and 52% in HSE06-D3(BJ); 11, 10, 39 and 46% in rev-vdW-DF2; 43, 42, 41 and 53% in RPBE; 4, 5, 35 and 24% in ωB97M-V.", "Energies are electronic ones, extrapolated to no smearing, with no zero-point, thermal or entropy terms and no spin–orbit coupling. They hold for this slab and coverage, and the slab's size wasn't varied for this case."], "doubts": ["Some of these results are doubtful; see the notes after them."], "reacting_bonds": {"site_and_mechanism": "Al goes to a bridging F that isn't bonded to that Hf atom", "bonds_to_form": ["C139–Hf112", "Al133–F126"], "bonds_to_break": ["Al133–C139"]}, "outcome": "Two saddles were found on the path. This path's largest rise is from the adsorbed complex to the products apart. Off this path, a larger rise is the leaving molecule's desorption (with any later settling of the surface), after the exchange, from the most strongly bound state that a separate search found.", "values": [{"quantity": "barrier", "definition": "The energy of saddle 2 less that of the adsorbed complex. It's the path's largest rise from a minimum to a later saddle. The path itself starts 0.48 eV above the latter, and no barrier between those two was calculated. Each method takes its own largest such value, among the sound states that it calculated, so in RPBE it's from the adsorbed complex to saddle 1.", "eV": {"r²SCAN+rVV10": 1.07, "HSE06-D3(BJ)": 1.1, "rev-vdW-DF2": 1.1, "RPBE": 1.18, "ωB97M-V": 1.07}, "agreement": "The slab's 4 methods with dispersion span 0.03 eV, or 3% of r²SCAN+rVV10's value.", "zero_point_term_to_add_eV": {"r²SCAN+rVV10": -0.01}}, {"quantity": "saddle's energy from the gas", "definition": "The energy of saddle 2 less that of the reactants apart. It's negative where the saddle lies below the gas's level. Each method takes its own largest such value, among the sound states that it calculated, so in RPBE it's from the reactants apart to saddle 1.", "eV": {"r²SCAN+rVV10": -0.4, "HSE06-D3(BJ)": -0.48, "rev-vdW-DF2": -0.06, "RPBE": 1.19, "ωB97M-V": -0.43}, "agreement": "The slab's 4 methods with dispersion agree on the sign, and span 0.42 eV, or 105% of r²SCAN+rVV10's value. RPBE, without dispersion, has the opposite sign to r²SCAN+rVV10.", "zero_point_term_to_add_eV": {"r²SCAN+rVV10": 0.04}}, {"quantity": "reverse barrier", "definition": "The energy of saddle 2 less that of the path's end. It's the largest such rise on the way back from the path's end. Each method takes its own largest such value, among the sound states that it calculated, so in RPBE it's from the path's end to saddle 1.", "eV": {"r²SCAN+rVV10": 0.72, "HSE06-D3(BJ)": 0.72, "rev-vdW-DF2": 0.68, "RPBE": 0.7, "ωB97M-V": 0.69}, "agreement": "The slab's 4 methods with dispersion span 0.04 eV, or 6% of r²SCAN+rVV10's value.", "zero_point_term_to_add_eV": {"r²SCAN+rVV10": -0.02}}, {"quantity": "largest rise", "definition": "Each method's own largest rise from one state to a later one, between the reactants and the products, among the path's states that it calculated. In r²SCAN+rVV10 it's from the adsorbed complex to the products apart.", "eV": {"r²SCAN+rVV10": 1.87, "HSE06-D3(BJ)": 1.89, "rev-vdW-DF2": 1.55, "RPBE": 1.19, "ωB97M-V": 1.87}, "agreement": "The slab's 4 methods with dispersion span 0.34 eV, or 18% of r²SCAN+rVV10's value.", "zero_point_term_to_add_eV": {"r²SCAN+rVV10": -0.05}}, {"quantity": "adsorption energy", "definition": "The energy of the adsorbed complex less that of the reactants apart. It's negative where the gas binds. That state is a chemically bound adduct, with Al133–F129 formed. Only places near the reacting sites were searched.", "eV": {"r²SCAN+rVV10": -1.47, "HSE06-D3(BJ)": -1.58, "rev-vdW-DF2": -1.16, "RPBE": 0.01, "ωB97M-V": -1.49}, "agreement": "The slab's 4 methods with dispersion agree on the sign, and span 0.42 eV, or 29% of r²SCAN+rVV10's value.", "zero_point_term_to_add_eV": {"r²SCAN+rVV10": 0.06}}, {"quantity": "reaction energy", "definition": "The energy of the products apart less that of the reactants apart. It's negative where the step releases energy. The surface after was relaxed from this path's end, and may not be in its lowest form.", "eV": {"r²SCAN+rVV10": 0.4, "HSE06-D3(BJ)": 0.31, "rev-vdW-DF2": 0.39, "RPBE": 0.49, "ωB97M-V": 0.38}, "agreement": "The slab's 4 methods with dispersion agree on the sign, and span 0.09 eV, or 23% of r²SCAN+rVV10's value. RPBE, without dispersion, has the same sign as r²SCAN+rVV10.", "zero_point_term_to_add_eV": {"r²SCAN+rVV10": 0.01}}, {"quantity": "reaction energy before anything leaves", "definition": "The energy of the path's end less that of the reactants apart.", "eV": {"r²SCAN+rVV10": -1.12, "HSE06-D3(BJ)": -1.21, "rev-vdW-DF2": -0.74, "RPBE": 0.48, "ωB97M-V": -1.11}, "agreement": "The slab's 4 methods with dispersion agree on the sign, and span 0.47 eV, or 42% of r²SCAN+rVV10's value. RPBE, without dispersion, has the opposite sign to r²SCAN+rVV10.", "zero_point_term_to_add_eV": {"r²SCAN+rVV10": 0.06}}, {"quantity": "desorption energy of what leaves", "definition": "The energy of the products apart less that of the path's end. It includes the surface's relaxation afterwards, and no barrier to it was searched for.", "eV": {"r²SCAN+rVV10": 1.52, "HSE06-D3(BJ)": 1.51, "rev-vdW-DF2": 1.13, "RPBE": 0.01, "ωB97M-V": 1.49}, "agreement": "The slab's 4 methods with dispersion agree on the sign, and span 0.39 eV, or 26% of r²SCAN+rVV10's value.", "zero_point_term_to_add_eV": {"r²SCAN+rVV10": -0.06}}, {"quantity": "energy of the deepest bound state that a separate search found", "definition": "From the reactants apart. The potential proposed it, and DFT relaxed it. The way into it wasn't calculated. In it the exchange is done, and the molecule that is to leave is still adsorbed. It has the bonds Hf107–F127 2.16, Hf112–C139 2.16, F127–Al133 1.81, F132–Al133 1.80, Al133–Cl134 2.11 and Al133–C135 1.92 Å. Hf112 has moved 1.9 Å.", "eV": {"r²SCAN+rVV10": -1.57, "HSE06-D3(BJ)": -1.87, "rev-vdW-DF2": -1.52, "RPBE": -1.4, "ωB97M-V": -1.53}, "agreement": "The slab's 4 methods with dispersion agree on the sign, and span 0.35 eV, or 22% of r²SCAN+rVV10's value. RPBE, without dispersion, has the same sign as r²SCAN+rVV10."}, {"quantity": "rise from that state", "definition": "The energy of the leaving gas and the surface after the step, less that state's. It is the leaving molecule's desorption (with any later settling of the surface), after the exchange, from the most strongly bound state that a separate search found. It matters only if the molecule reaches that state. The other values count from the path's own states.", "eV": {"r²SCAN+rVV10": 1.97, "HSE06-D3(BJ)": 2.17, "rev-vdW-DF2": 1.9, "RPBE": 1.9, "ωB97M-V": 1.91}, "agreement": "The slab's 4 methods with dispersion span 0.27 eV, or 14% of r²SCAN+rVV10's value."}], "rate_constants": {"about": "log₁₀ of rates in s⁻¹ over one saddle at one site, by harmonic transition-state theory. Each takes its method's energies, and r²SCAN+rVV10's quantum vibrations of the atoms that the zero-point terms cover, with those under 50 cm⁻¹ raised to that. The spread is that of the methods with dispersion. It isn't the whole error, since tunnelling, other paths, anharmonic motion and the other atoms' entropy are left out. None is given where a barrier is too low for the theory, or from a molecule that the method binds by under 3kT. They haven't been checked against measurements, and aren't rates of growth or etching.", "tables": [{"of": "From the gas over saddle 2. It's for a free site and an ideal gas at 1 Torr, and holds while adsorbed molecules mostly desorb again. None is given where they would mostly fill the site. The products lie above this saddle, so the whole step can be far slower. In RPBE another of the path's rises is larger, so there the step can be slower than this.", "rates": [{"celsius": 150, "log10_per_second": {"r²SCAN+rVV10": null, "HSE06-D3(BJ)": null, "rev-vdW-DF2": -1.0, "RPBE": -15.2, "ωB97M-V": null}}, {"celsius": 250, "log10_per_second": {"r²SCAN+rVV10": null, "HSE06-D3(BJ)": null, "rev-vdW-DF2": -1.0, "RPBE": -12.5, "ωB97M-V": null}}, {"celsius": 350, "log10_per_second": {"r²SCAN+rVV10": 1.8, "HSE06-D3(BJ)": 2.5, "rev-vdW-DF2": -0.9, "RPBE": -10.6, "ωB97M-V": 2.0}, "spread_in_decades": 3.4}]}, {"of": "From the adsorbed complex over saddle 2. The molecule can desorb instead, so this doesn't rank gases by how readily they react. The products lie above this saddle, so the whole step can be far slower.", "rates": [{"celsius": 150, "log10_per_second": {"r²SCAN+rVV10": -0.5, "HSE06-D3(BJ)": -0.8, "rev-vdW-DF2": -0.8, "RPBE": null, "ωB97M-V": -0.4}, "spread_in_decades": 0.4}, {"celsius": 250, "log10_per_second": {"r²SCAN+rVV10": 1.9, "HSE06-D3(BJ)": 1.7, "rev-vdW-DF2": 1.7, "RPBE": null, "ωB97M-V": 2.0}, "spread_in_decades": 0.3}, {"celsius": 350, "log10_per_second": {"r²SCAN+rVV10": 3.6, "HSE06-D3(BJ)": 3.4, "rev-vdW-DF2": 3.3, "RPBE": null, "ωB97M-V": 3.6}, "spread_in_decades": 0.3}]}, {"of": "Backwards from the path's end over saddle 2. The molecule can desorb instead, so this doesn't rank gases by how readily they react.", "rates": [{"celsius": 150, "log10_per_second": {"r²SCAN+rVV10": 3.9, "HSE06-D3(BJ)": 3.9, "rev-vdW-DF2": 4.4, "RPBE": null, "ωB97M-V": 4.3}, "spread_in_decades": 0.5}, {"celsius": 250, "log10_per_second": {"r²SCAN+rVV10": 5.5, "HSE06-D3(BJ)": 5.5, "rev-vdW-DF2": 5.9, "RPBE": null, "ωB97M-V": 5.9}, "spread_in_decades": 0.4}, {"celsius": 350, "log10_per_second": {"r²SCAN+rVV10": 6.6, "HSE06-D3(BJ)": 6.6, "rev-vdW-DF2": 6.9, "RPBE": null, "ωB97M-V": 6.9}, "spread_in_decades": 0.3}]}]}, "notes": ["Where two minima follow each other on the path, the saddle between them wasn't located. They can differ in conformation or in bonding."], "states": {"about": "All of these are r²SCAN+rVV10's, unless a key names another method. An atom's number is its place in the cell, and a bonded neighbour is any atom within about 1.3 times the sum of the covalent radii, which at a saddle can be a mere contact. Energies count from the surface before the step, with any arriving gas far away. An imaginary wavenumber is from DFT's curvature along a direction that the optimiser's model gave, so its size is a lower limit. Stiff vibrations are the harmonic ones above 1300 cm⁻¹, of the atoms around the reacting bonds alone. A slab's gap and edges are those of the whole thin slab at its k-points, surface states and underside included, so they aren't the material's own. Where a molecule has no bound empty level, its LUMO is a state of its box. The dipole is the whole cell's, and is positive where its positive end is on top.", "in_order": [{"state": "the surface before the step", "is": "a minimum", "bonded_neighbours_Å": {"Hf112": "F131 1.89, F102 2.18, F119 2.21, F122 2.32, F116 2.42, O109 2.02, O89 2.15, O86 2.17", "F126": "Hf105 2.00, Hf108 2.35"}, "bader_charges_e": {"Hf112": 2.82, "F126": -0.72}, "gap_eV": {"r²SCAN+rVV10": 5.26, "HSE06-D3(BJ)": 6.45}, "band_edges_from_the_vacuum_eV": {"r²SCAN+rVV10": {"highest_filled": -9.73, "lowest_empty": -4.48}, "HSE06-D3(BJ)": {"highest_filled": -10.62, "lowest_empty": -4.17}}, "dipole_e_Å": 0.02}, {"state": "the arriving gas", "is": "a molecule of AlC₂H₆Cl", "lengths_Å": {"Al133–C139": 1.94}, "bonded_neighbours_Å": {"Al133": "C139 1.94, C135 1.94, Cl134 2.11", "C139": "H140 1.09, H141 1.09, H142 1.09, Al133 1.94"}, "bader_charges_e": {"Al133": 2.36, "C139": -0.77}, "homo_lumo_gap_eV": {"r²SCAN+rVV10": 5.82, "HSE06-D3(BJ)": 6.49}}, {"state": "the adsorbed complex", "is": "a minimum off the path, the lowest that was found with the gas whole, which may lie at another site", "energy_eV": -1.47, "lengths_Å": {"Al133–C139": 1.93, "Al133–F129": 1.85, "Cl134–Hf103": 2.66}, "bonded_neighbours_Å": {"Hf103": "O110 1.96, O82 2.08, O92 2.33, F124 2.05, F115 2.05, F95 2.12, F100 2.40, Cl134 2.66", "F129": "Al133 1.85, Hf108 2.03", "Al133": "F129 1.85, C139 1.93, C135 1.93, Cl134 2.31", "Cl134": "Al133 2.31, Hf103 2.66", "C139": "H140 1.09, H142 1.09, H141 1.09, Al133 1.93"}, "bader_charges_e": {"Hf103": 2.78, "F129": -0.83, "Al133": 2.42, "Cl134": -0.76, "C139": -0.77, "sum over the atoms from the gas": 0.18}, "gap_eV": {"r²SCAN+rVV10": 2.47, "HSE06-D3(BJ)": 3.42}, "dipole_e_Å": 0.01, "other_bonds_since_the_reactants": "Hf103–Cl134 and F129–Al133 formed, and Hf108–F126 parted"}, {"state": "the path's start", "is": "a minimum", "energy_eV": -0.98, "lengths_Å": {"C139–Hf112": 2.61, "Al133–F126": 3.5, "Al133–C139": 2.01}, "other_bonds_since_the_reactants": "Hf64–F96, Hf97–F126, Hf99–F121, Hf103–F129, Hf105–Cl134, Hf108–F131, Hf112–H142 and F131–Al133 formed, and F96–Hf108, Hf106–F125, Hf112–F131 and Hf114–F121 parted"}, {"state": "saddle 1", "is": "a saddle", "energy_eV": -0.48, "lengths_Å": {"C139–Hf112": 2.58, "Al133–F126": 2.39, "Al133–C139": 2.03}, "angles_deg": {"Al133–C139–Hf112": 103, "C139–Al133–F126": 122}, "imaginary_wavenumber_per_cm": 91, "bonded_neighbours_Å": {"Hf112": "O109 1.96, O86 2.04, O89 2.11, F116 2.14, F119 2.18, F102 2.20, F122 2.42, H142 2.25, C139 2.58", "F126": "Hf105 2.09, Hf108 2.29, Al133 2.39", "Al133": "F131 1.85, F126 2.39, C135 1.93, C139 2.03, Cl134 2.24", "C139": "H141 1.10, H142 1.10, H140 1.10, Al133 2.03, Hf112 2.58"}, "bader_charges_e": {"Hf112": 2.75, "F126": -0.79, "Al133": 2.46, "C139": -0.8}, "gap_eV": {"r²SCAN+rVV10": 3.95, "HSE06-D3(BJ)": 4.97}, "dipole_e_Å": 0.56, "other_bonds_since_the_reactants": "Hf99–F121, Hf103–F129, Hf105–Cl134, Hf108–F131, Hf112–H142 and F131–Al133 formed, and O81–Hf108, O90–Hf108, F96–Hf108, Hf106–F125 and Hf112–F131 parted"}, {"state": "intermediate 1", "is": "a minimum", "energy_eV": -0.56, "lengths_Å": {"C139–Hf112": 2.54, "Al133–F126": 1.92, "Al133–C139": 2.07}, "other_bonds_since_the_reactants": "Hf99–F121, Hf103–F129, Hf105–Cl134, Hf108–F131, Hf112–H142 and F131–Al133 formed, and O81–Hf108, O90–Hf108, F96–Hf108, Hf106–F125, Hf112–F131 and Hf114–F121 parted"}, {"state": "intermediate 2", "is": "a minimum", "energy_eV": -0.71, "lengths_Å": {"C139–Hf112": 2.44, "Al133–F126": 1.82, "Al133–C139": 2.1}, "other_bonds_since_the_reactants": "Hf103–F129, Hf104–F127, Hf108–F131 and Hf112–H140 formed, and Hf106–F125, Hf108–F126, Hf108–F129 and Hf112–F131 parted"}, {"state": "saddle 2", "is": "a saddle", "energy_eV": -0.4, "lengths_Å": {"C139–Hf112": 2.26, "Al133–F126": 1.82, "Al133–C139": 2.56}, "angles_deg": {"Al133–C139–Hf112": 108, "C139–Al133–F126": 109}, "imaginary_wavenumber_per_cm": 75, "bonded_neighbours_Å": {"Hf112": "O109 2.00, O89 2.15, O86 2.18, F102 2.16, F119 2.20, F122 2.31, F116 2.38, C139 2.26", "F126": "Al133 1.82, Hf105 2.06", "Al133": "F126 1.82, F131 2.01, C135 1.93, Cl134 2.14", "C139": "H142 1.09, H141 1.11, H140 1.11, Hf112 2.26"}, "bader_charges_e": {"Hf112": 2.71, "F126": -0.83, "Al133": 2.47, "C139": -0.61}, "gap_eV": {"r²SCAN+rVV10": 3.17, "HSE06-D3(BJ)": 4.13}, "dipole_e_Å": -0.03, "other_bonds_since_the_reactants": "Hf103–F129, Hf108–F131 and F131–Al133 formed, and Hf106–F125, Hf108–F126 and Hf112–F131 parted"}, {"state": "the path's end", "is": "a minimum", "energy_eV": -1.12, "lengths_Å": {"C139–Hf112": 2.18, "Al133–F126": 1.81, "Al133–C139": 3.92}, "bonded_neighbours_Å": {"Hf112": "O109 2.00, O89 2.17, O86 2.20, C139 2.18, F102 2.19, F119 2.21, F116 2.33, F122 2.42", "F126": "Al133 1.81, Hf105 2.09", "Al133": "F131 1.80, F126 1.81, C135 1.92, Cl134 2.09", "C139": "H141 1.09, H142 1.09, H140 1.10, Hf112 2.18"}, "bader_charges_e": {"Hf112": 2.66, "F126": -0.84, "Al133": 2.49, "C139": -0.5}, "gap_eV": {"r²SCAN+rVV10": 2.91, "HSE06-D3(BJ)": 3.84}, "dipole_e_Å": -0.08, "other_bonds_since_the_reactants": "Hf103–F129, Hf108–F131 and F131–Al133 formed, and Hf106–F125, Hf108–F126 and Hf112–F131 parted"}, {"state": "the surface after the step", "is": "a minimum", "lengths_Å": {"C139–Hf112": 2.19}, "stiff_vibrations_per_cm": [1421, 1422, 3000, 3072, 3114], "bonded_neighbours_Å": {"Hf112": "O109 2.00, O89 2.18, O86 2.24, F102 2.17, F119 2.20, F116 2.35, F122 2.38, C139 2.19", "C139": "H142 1.09, H141 1.09, H140 1.10, Hf112 2.19"}, "bader_charges_e": {"Hf112": 2.67, "C139": -0.5}, "gap_eV": {"r²SCAN+rVV10": 3.04, "HSE06-D3(BJ)": 3.98}, "band_edges_from_the_vacuum_eV": {"r²SCAN+rVV10": {"highest_filled": -7.49, "lowest_empty": -4.45}, "HSE06-D3(BJ)": {"highest_filled": -8.13, "lowest_empty": -4.14}}, "dipole_e_Å": 0.05, "other_bonds_since_the_reactants": "Hf105–F131 and Hf108–F131 formed, and Hf106–F125 and Hf112–F131 parted"}, {"state": "the leaving gas", "is": "a molecule of AlCH₃ClF", "lengths_Å": {"Al133–F126": 1.64}, "stiff_vibrations_per_cm": [1443, 1444, 3029, 3099, 3123], "bonded_neighbours_Å": {"F126": "Al133 1.64", "Al133": "F126 1.64, C135 1.92, Cl134 2.09"}, "bader_charges_e": {"F126": -0.89, "Al133": 2.44}, "homo_lumo_gap_eV": {"r²SCAN+rVV10": 6.89, "HSE06-D3(BJ)": 7.4}}]}, "structures": {"about": "Positions in Å of the reacting groups and the atoms that hold them, with the vacuum along +z. The minima and saddles are r²SCAN+rVV10's. The slab is periodic in its plane, so two bonded atoms may be printed a cell apart.", "the path's start": "Hf97 2.08 9.15 14.06; Hf105 -0.96 7.13 14.48; Hf108 2.29 5.54 14.92; Hf112 -1.33 3.46 14.91; F126 1.06 7.30 15.31; F131 1.20 5.20 16.74; Al133 -0.17 5.20 17.82; Cl134 -1.15 7.09 17.17; C135 0.34 5.31 19.67; H136 -0.52 5.34 20.34; H137 0.95 4.45 19.97; H138 0.93 6.21 19.86; C139 -1.30 3.56 17.51; H140 -0.63 3.01 18.19; H141 -2.17 3.88 18.10; H142 -1.71 2.69 16.98", "saddle 1": "Hf97 2.17 9.13 14.02; Hf105 -1.04 7.05 14.67; Hf108 2.05 5.13 15.49; Hf112 -1.39 3.32 14.92; F126 0.39 6.58 16.12; F131 1.11 4.68 17.24; Al133 -0.54 5.25 17.87; Cl134 -2.00 6.87 17.33; C135 -0.12 5.53 19.73; H136 -1.03 5.63 20.34; H137 0.48 4.72 20.15; H138 0.45 6.46 19.86; C139 -1.45 3.47 17.50; H140 -0.75 3.04 18.22; H141 -2.38 3.72 18.03; H142 -1.74 2.54 17.00", "saddle 2": "Hf97 2.11 9.11 14.03; Hf105 -1.21 7.01 14.60; Hf108 2.09 5.42 14.76; Hf112 -1.42 3.36 15.04; F126 -0.52 6.92 16.54; F131 1.01 5.11 16.43; Al133 -0.22 5.73 17.89; Cl134 -2.09 6.19 18.81; C135 1.29 5.80 19.10; H136 0.99 6.08 20.11; H137 1.81 4.85 19.14; H138 2.02 6.54 18.75; C139 -1.29 3.49 17.29; H140 -1.37 2.39 17.31; H141 -0.38 3.56 17.92; H142 -2.16 3.84 17.85", "the path's end": "Hf97 2.10 9.13 14.03; Hf105 -1.22 7.01 14.65; Hf108 2.16 5.50 14.75; Hf112 -1.43 3.37 15.03; F126 -0.76 7.06 16.69; F131 1.16 5.54 16.63; Al133 0.54 6.68 17.88; Cl134 -0.31 5.64 19.48; C135 1.68 8.16 18.31; H136 1.10 8.93 18.83; H137 2.45 7.82 19.01; H138 2.20 8.65 17.49; C139 -1.43 3.35 17.21; H140 -1.69 2.32 17.49; H141 -0.45 3.54 17.66; H142 -2.17 4.00 17.69", "the deeper bound state": "Hf105 -1.18 6.76 14.57; Hf107 -4.20 2.00 14.48; Hf108 1.78 5.46 14.94; O109 -2.29 1.53 14.83; Hf112 -1.57 2.35 16.64; F119 0.40 2.05 15.90; F122 -3.46 3.14 16.21; F125 -1.27 0.09 16.52; F126 0.18 6.46 16.07; F127 -4.64 0.96 16.33; F131 -0.93 4.08 17.03; F132 -7.11 0.29 16.92; Al133 -5.59 0.65 17.83; Cl134 -4.82 -1.18 18.53; C135 -5.71 2.15 19.03; H136 -5.21 3.03 18.62; H137 -6.75 2.44 19.21; H138 -5.25 1.91 19.99; C139 -2.05 1.75 18.66; H140 -2.51 2.56 19.23; H141 -1.09 1.51 19.15; H142 -2.67 0.85 18.75"}, "notes_on_the_results": {"doubts": ["The path's start lies 0.48 eV above the adsorbed complex. No path up to it was converged, so a higher saddle may lie there.", "By intermediate 1, Hf103–F129 formed, and Hf114–F121 parted too. The equation doesn't show that, and the energies include it.", "At the path's start F126 has already moved 1.4 Å, and bonded to a new metal atom. That move's saddle wasn't sought, and may be the higher one.", "In the adsorbed complex, from which the barrier counts, the gas is bonded to Hf103 and F129 and not to the reacting site. In r²SCAN+rVV10 0.48 eV of that value is its move from there to the path's start."]}, "run_times": ["search for a molecule's low forms with the learned potential OrbMol-v2, 2 runs (7 to 10 atoms): 16 to 21 s each on 8 vCPUs (AMD EPYC).", "search for the step's paths with the learned potential PET-MAD and D3(BJ) (142 atoms): 8,835 s on 16 vCPUs (AMD EPYC).", "r²SCAN+rVV10 relaxation, with the learned potential PET-MAD choosing the steps, 13 runs (132 to 142 atoms): 49 to 201 s each on 16 vCPUs (AMD EPYC, Intel Xeon).", "r²SCAN+rVV10 single point, with a search for lower electronic states, 19 runs (132 to 142 atoms): 105 to 233 s each on 16 vCPUs (AMD EPYC).", "r²SCAN+rVV10 relaxation of a molecule in the DFT code, with the learned potential PET-MAD choosing the steps, 3 runs (7 to 10 atoms): 19 to 50 s each on 8 vCPUs (AMD EPYC, Intel Xeon).", "r²SCAN+rVV10 single point of a molecule in the DFT code, with a search for lower electronic states, 5 runs (7 to 10 atoms): 25 to 54 s each on 8 vCPUs (AMD EPYC).", "r²SCAN+rVV10 search for saddles and their ends in the DFT code, with the learned potential PET-MAD choosing the steps (142 atoms): 4,030 s on 16 vCPUs (AMD EPYC).", "rev-vdW-DF2 single point of a molecule in the DFT code, with a search for lower electronic states, 4 runs (7 to 10 atoms): 18 to 44 s each on 8 vCPUs (AMD EPYC, Intel Xeon).", "RPBE single point of a molecule in the DFT code, with a search for lower electronic states, 4 runs (7 to 10 atoms): 11 to 24 s each on 8 vCPUs (AMD EPYC).", "HSE06-D3(BJ) single point of a molecule in the DFT code, with a search for lower electronic states, 4 runs (7 to 10 atoms): 32 to 50 s each on 8 vCPUs (AMD EPYC, Intel Xeon).", "ωB97M-V single point of a molecule in the DFT code, with a search for lower electronic states, 2 runs (7 to 10 atoms): 50 to 77 s each on 8 vCPUs (AMD EPYC).", "rev-vdW-DF2 single point, with a search for lower electronic states, 4 runs (132 to 142 atoms): 56 to 111 s each on 16 vCPUs (AMD EPYC).", "RPBE single point, with a search for lower electronic states, 4 runs (132 to 142 atoms): 46 to 175 s each on 16 vCPUs (AMD EPYC, Intel Xeon).", "HSE06-D3(BJ) single point, with a search for lower electronic states, 3 runs (132 to 135 atoms): 23 to 28 s each on one H200.", "ωB97M-V single point, with a search for lower electronic states, 3 runs (132 to 135 atoms): 51 to 64 s each on one H200.", "rev-vdW-DF2 single points on 5 structures in the DFT code, with a search for lower electronic states (142 atoms): 391 s on 16 vCPUs (AMD EPYC).", "RPBE single points on 5 structures in the DFT code, with a search for lower electronic states (142 atoms): 401 s on 16 vCPUs (AMD EPYC).", "HSE06-D3(BJ) single points on 5 structures in the DFT code, with a search for lower electronic states (142 atoms): 133 s on one H200.", "ωB97M-V single points on 5 structures in the DFT code, with a search for lower electronic states (142 atoms): 274 s on one H200.", "r²SCAN+rVV10 force constants by finite differences in the DFT code, 6 runs (132 to 142 atoms): 237 to 1,192 s each on 16 vCPUs (AMD EPYC).", "r²SCAN+rVV10 force constants by finite differences in the DFT code, 2 runs (7 to 10 atoms): 160 to 241 s each on 8 vCPUs (AMD EPYC).", "search for bound states with the learned potential PET-MAD and D3(BJ) (142 atoms): 474 s on 16 vCPUs (AMD EPYC).", "HSE06-D3(BJ) single point, with a search for lower electronic states (142 atoms): 26 s on one H100.", "ωB97M-V single point, with a search for lower electronic states (142 atoms): 81 s on one H100.", "search for low forms with the learned potential PET-MAD and D3(BJ) (135 atoms): 1,176 s on 16 vCPUs (Intel Xeon).", "r²SCAN+rVV10 relaxation of a molecule in the DFT code, with the learned potential OrbMol-v2 choosing the steps, 2 runs (7 to 10 atoms): 19 to 20 s each on 16 vCPUs (AMD EPYC).", "a run of the DFT code that needed more memory, 2 runs (7 to 10 atoms): 33 to 47 s each on 8 vCPUs (AMD EPYC).", "ωB97M-V single point of a molecule in the DFT code, with a search for lower electronic states, 2 runs (7 to 10 atoms): 16 to 17 s each on one H200."]}